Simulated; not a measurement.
{"material": "amorphous Al₀.₈Ca₀.₂O₁.₄ on monolayer WSe₂", "family": "amorphous insulators on monolayer channels", "design": {"channel": "WSe2", "host": "Al", "guest": "Ca", "share": 0.2, "nitrogen": 0}, "what": "one periodic stack of amorphous Al₀.₈Ca₀.₂O₁.₄ and monolayer WSe₂, with two interfaces", "formula": "Al48Ca12W12H8O88Se24", "method": "A stack is periodic, with one perfect trigonal prismatic sheet of 12 formula units between the two faces of a film of the insulator. The film was melted and quenched alone by the learned potential PET-MAD, with every mass set to 25 u, and four hydrogens on each face, which extra anions balance (two H₂O in an oxide). Restraints kept it within 21 Å, the anions apart, and each hydrogen on an anion near its face. That potential, with D3's dispersion, laid the sheet on the film and set the stack's height. Then r²SCAN+rVV10 relaxed its atoms for up to about eight steps at Γ, and r²SCAN at one other k-point lined up the sheet and the film's middle by the potentials at their atoms. The insulator's edges are medians over 6 cells of the glass alone, which PET-MAD quenched and r²SCAN relaxed. They are from PBE0 with 1/ε∞ of exact exchange, in one snapshot of PET-MAD's zero-point and 300 K vibrations. The sheet is cut from the 2H crystal, as r²SCAN+rVV10 relaxes that. Its edges are the free sheet's in HSE06, each moved as spin–orbit coupling moves r²SCAN's. The code is our DFT code, but for the crystal, the spin–orbit shifts and the glass's ε∞, which are VASP's.", "check_against_measurements": {"summary": "This method failed its check, against 20 barriers for holes by photoemission on MoS₂ and WS₂ of one or more layers. A change of insulator was 1.31 eV off (root mean square), where 0.5 was allowed and predicting no change gives 1.28. The values were 1.0 eV off, and the worst, one each of TiO₂ and ZnO, 2.5 eV. Three changes of channel on silica were 0.95 eV off, against 0.57. Six conduction edges by internal photoemission were from 0.4 eV too low to 1.4 eV too high. These figures are from before hydrogen was tethered to the anions in the melt. The channel's gap, which the barrier for electrons subtracts, is unchecked, as are the density, the permittivity and the bonds.", "properties": {}}, "caveats": ["The barriers rest on the dipoles of the film's faces, which the potential and the assumed amount of hydrogen set, and the standard errors leave that out. The potential feels no long-range field, and nothing keeps a film unpolarised. So a stack's barriers are for the film's middle, between faces whose own can differ by 2 eV. An insulator that is grown on a sheet may meet it quite differently, and its screening of the sheet's gap isn't included.", "A stack has a gap if r²SCAN gives it over 0.3 eV at its one k-point. The others are averaged in, and the mean is unsound if they are the majority.", "By our own rule, a cell is partly crystallised if its cations' strongest Bragg peak is over half a perfect crystal's. Glassy ones have 0.15 to 0.4 of it, and some lie between.", "The hybrid's gaps of these glasses can miss those of real films by about 2 eV either way. Silica's is 9.9 eV against a measured 8.9 (Afanas'ev and Stesmans, 2000).", "The quick quench leaves defects in some films, such as molecules of water, or silicon with under four anions."], "this_stack": {"electron_barrier_ev": 1.798, "hole_barrier_ev": 3.428, "r2scan_gap_at_one_k_point_ev": 2.247}, "mean_of_all_stacks": {"electron_barrier_ev": 1.99, "hole_barrier_ev": 3.234, "percent_with_a_gap": 100.0}, "partly_crystallised": false, "strongest_bragg_peak_of_the_cations": 0.22, "closest_pair_across_without_hydrogen": {"atoms": "Se–O", "angstrom": 2.97}, "hydrogens_on_no_anion": 0, "oxygens_with_two_or_more_hydrogens": 0, "quench_ps": 14.4, "structure_from_learned_potential": {"lattice_angstrom": [[11.424, 0.0, 0.0], [-5.712, 9.894, 0.0], [0.0, 0.0, 25.783]], "sites_fractional": [["W", 0.1777, 0.662, 0.0777], ["Se", 0.8428, 0.33, 0.0142], ["Se", 0.841, 0.3275, 0.1423], ["W", 0.3422, 0.9938, 0.0755], ["Se", 0.01, 0.6606, 0.0142], ["Se", 0.0101, 0.6635, 0.1419], ["W", 0.1751, 0.1617, 0.0764], ["Se", 0.8413, 0.8278, 0.012], ["Se", 0.843, 0.8287, 0.141], ["W", 0.3427, 0.4954, 0.0776], ["Se", 0.008, 0.1627, 0.0125], ["Se", 0.0084, 0.161, 0.1411], ["W", 0.509, 0.8279, 0.0772], ["Se", 0.1763, 0.495, 0.0132], ["Se", 0.1757, 0.4949, 0.1424], ["W", 0.5089, 0.329, 0.0769], ["Se", 0.1751, 0.9952, 0.0114], ["Se", 0.1768, 0.9944, 0.1396], ["W", 0.6754, 0.6612, 0.0771], ["Se", 0.3426, 0.3294, 0.0125], ["Se", 0.3413, 0.3269, 0.1414], ["W", 0.8415, 0.9949, 0.0768], ["Se", 0.509, 0.6611, 0.0127], ["Se", 0.5098, 0.662, 0.142], ["W", 0.6751, 0.1615, 0.0772], ["Se", 0.3428, 0.8262, 0.0119], ["Se", 0.3433, 0.8303, 0.1415], ["W", 0.8417, 0.4952, 0.0782], ["Se", 0.5104, 0.1631, 0.0118], ["Se", 0.5065, 0.16, 0.1404], ["W", 0.009, 0.8288, 0.0764], ["Se", 0.6766, 0.4955, 0.0128], ["Se", 0.6747, 0.4944, 0.1423], ["W", 0.0093, 0.3291, 0.0777], ["Se", 0.6751, 0.9949, 0.0127], ["Se", 0.6755, 0.9955, 0.1417], ["O", 0.2981, 0.4486, 0.4729], ["Al", 0.04, 0.2275, 0.7547], ["O", 0.7221, 0.9608, 0.8448], ["O", 0.2854, 0.6332, 0.5314], ["O", 0.1541, 0.5749, 0.3175], ["Al", 0.0139, 0.6043, 0.3046], ["O", 0.9317, 0.6065, 0.7047], ["Al", 0.6224, 0.4894, 0.5931], ["Al", 0.4566, 0.2387, 0.6439], ["O", 0.3475, 0.5231, 0.703], ["O", 0.8307, 0.0829, 0.4958], ["O", 0.977, 0.579, 0.528], ["O", 0.1824, 0.2012, 0.426], ["O", 0.0638, 0.4764, 0.6111], ["O", 0.8158, 0.1877, 0.908], ["O", 0.6845, 0.728, 0.3282], ["O", 0.1743, 0.4126, 0.7909], ["O", 0.8052, 0.2853, 0.3333], ["Al", 0.9304, 0.41, 0.5519], ["Al", 0.9587, 0.7465, 0.8384], ["Al", 0.6216, 0.3234, 0.5147], ["O", 0.1665, 0.8449, 0.5781], ["Al", 0.1871, 0.5111, 0.4855], ["Al", 0.8815, 0.713, 0.6774], ["O", 0.9918, 0.6762, 0.8943], ["O", 0.8771, 0.8942, 0.2673], ["O", 0.5344, 0.2995, 0.5769], ["Al", 0.7738, 0.1296, 0.8438], ["Al", 0.2901, 0.3803, 0.4101], ["O", 0.1887, 0.8438, 0.3822], ["Al", 0.9091, 0.0125, 0.5926], ["O", 0.5168, 0.2764, 0.4597], ["Al", 0.7182, 0.112, 0.348], ["O", 0.3916, 0.6532, 0.275], ["Al", 0.4234, 0.3618, 0.3071], ["O", 0.8245, 0.3169, 0.6075], ["Al", 0.0681, 0.4796, 0.3842], ["O", 0.1702, 0.6197, 0.7275], ["Al", 0.0272, 0.6105, 0.7572], ["O", 0.5541, 0.6026, 0.579], ["Al", 0.6511, 0.7327, 0.7295], ["O", 0.9281, 0.0526, 0.7388], ["Al", 0.6922, 0.752, 0.612], ["O", 0.045, 0.3765, 0.5156], ["O", 0.5541, 0.4984, 0.2719], ["O", 0.9271, 0.881, 0.8264], ["O", 0.7647, 0.4705, 0.44], ["O", 0.2732, 0.3634, 0.2933], ["Ca", 0.5332, 0.1117, 0.7407], ["O", 0.8274, 0.7784, 0.7296], ["Ca", 0.1124, 0.6893, 0.6465], ["Ca", 0.3181, 0.12, 0.4113], ["Al", 0.0697, 0.87, 0.3504], ["O", 0.6894, 0.6861, 0.8766], ["O", 0.0522, 0.0186, 0.5658], ["O", 0.1364, 0.9821, 0.7474], ["Al", 0.8423, 0.5841, 0.4908], ["Al", 0.2542, 0.0664, 0.2747], ["O", 0.1568, 0.3916, 0.3729], ["Ca", 0.7906, 0.663, 0.2664], ["O", 0.4152, 0.8419, 0.4021], ["O", 0.5748, 0.6909, 0.6672], ["Al", 0.502, 0.1171, 0.2719], ["O", 0.5599, 0.0383, 0.3163], ["O", 0.9175, 0.3444, 0.4208], ["O", 0.3276, 0.0335, 0.827], ["Al", 0.9538, 0.3012, 0.6432], ["O", 0.9602, 0.5478, 0.368], ["Al", 0.6278, 0.2967, 0.849], ["O", 0.4141, 0.2161, 0.7195], ["O", 0.6571, 0.1794, 0.8185], ["O", 0.6686, 0.3934, 0.3511], ["Ca", 0.4094, 0.766, 0.7049], ["O", 0.7467, 0.3844, 0.8948], ["Al", 0.435, 0.5249, 0.6427], ["O", 0.6802, 0.0933, 0.418], ["O", 0.542, 0.8776, 0.4988], ["O", 0.9363, 0.2211, 0.8113], ["Ca", 0.411, 0.3956, 0.7569], ["O", 0.9748, 0.1839, 0.605], ["O", 0.6422, 0.8829, 0.734], ["Al", 0.6841, 0.16, 0.6259], ["Ca", 0.36, 0.8273, 0.314], ["Al", 0.6569, 0.5635, 0.8291], ["O", 0.8283, 0.0485, 0.3409], ["O", 0.0266, 0.7617, 0.2969], ["O", 0.5991, 0.569, 0.4309], ["Al", 0.8991, 0.5027, 0.868], ["Al", 0.1324, 0.9621, 0.6087], ["O", 0.2389, 0.8409, 0.4859], ["Al", 0.6893, 0.9747, 0.534], ["Al", 0.7826, 0.0023, 0.6986], ["Ca", 0.0743, 0.1694, 0.3455], ["O", 0.1907, 0.2332, 0.7363], ["O", 0.7641, 0.293, 0.5112], ["Al", 0.5799, 0.6676, 0.3824], ["O", 0.1815, 0.0417, 0.3356], ["Al", 0.041, 0.392, 0.8291], ["O", 0.7803, 0.1459, 0.6786], ["Al", 0.0858, 0.7648, 0.5191], ["O", 0.7053, 0.5023, 0.533], ["O", 0.1412, 0.0986, 0.2393], ["Ca", 0.1558, 0.2622, 0.5411], ["Al", 0.7387, 0.3589, 0.2902], ["Al", 0.5878, 0.4141, 0.4118], ["O", 0.8693, 0.51, 0.2659], ["O", 0.9707, 0.4877, 0.8062], ["Al", 0.7675, 0.8469, 0.8556], ["O", 0.2657, 0.1107, 0.6402], ["Al", 0.9635, 0.9266, 0.7571], ["O", 0.7595, 0.8735, 0.5561], ["O", 0.5477, 0.1552, 0.6555], ["O", 0.3494, 0.9096, 0.737], ["O", 0.5889, 0.6083, 0.7764], ["O", 0.3377, 0.9762, 0.2578], ["O", 0.6512, 0.8202, 0.4203], ["Al", 0.2356, 0.9178, 0.7774], ["Al", 0.2794, 0.513, 0.3188], ["O", 0.0127, 0.4328, 0.8932], ["O", 0.4146, 0.211, 0.2873], ["O", 0.9385, 0.8936, 0.3763], ["O", 0.4203, 0.348, 0.3776], ["O", 0.2906, 0.4413, 0.6016], ["O", 0.8232, 0.5876, 0.8233], ["Al", 0.8181, 0.8929, 0.3313], ["O", 0.5494, 0.3829, 0.8275], ["Ca", 0.3808, 0.862, 0.5565], ["O", 0.8106, 0.916, 0.6469], ["Al", 0.2387, 0.5592, 0.5931], ["O", 0.403, 0.5702, 0.3711], ["Al", 0.1893, 0.478, 0.7265], ["Al", 0.2524, 0.7781, 0.4266], ["O", 0.5082, 0.419, 0.6517], ["O", 0.317, 0.7139, 0.6275], ["Al", 0.5711, 0.9146, 0.4318], ["O", 0.6238, 0.0223, 0.5846], ["O", 0.0869, 0.7638, 0.7958], ["O", 0.1682, 0.5981, 0.4332], ["O", 0.0309, 0.852, 0.6572], ["O", 0.0358, 0.3367, 0.7048], ["O", 0.642, 0.2473, 0.2432], ["Al", 0.8158, 0.2119, 0.4634], ["O", 0.7666, 0.6447, 0.6258], ["Al", 0.813, 0.4033, 0.3872], ["Ca", 0.499, 0.6342, 0.4965], ["O", 0.9445, 0.7616, 0.4883], ["Ca", 0.8759, 0.9072, 0.4583], ["Al", 0.2402, 0.1274, 0.7087], ["H", 0.177, 0.1937, 0.2328], ["H", 0.3753, 0.6374, 0.2384], ["H", 0.961, 0.9654, 0.2527], ["H", 0.5299, 0.5689, 0.2718], ["H", 0.7681, 0.232, 0.9205], ["H", 0.291, 0.0873, 0.8399], ["H", 0.9537, 0.3442, 0.9106], ["H", 0.0242, 0.6968, 0.9299]]}, "structure_after_r2scan": {"lattice_angstrom": [[11.424, 0.0, 0.0], [-5.712, 9.894, 0.0], [0.0, 0.0, 25.783]], "sites_fractional": [["W", 0.1742, 0.6389, 0.0795], ["Se", 0.8393, 0.308, 0.016], ["Se", 0.8384, 0.3052, 0.1449], ["W", 0.3381, 0.971, 0.0776], ["Se", 0.0063, 0.6374, 0.0157], ["Se", 0.0071, 0.6406, 0.1441], ["W", 0.1719, 0.1385, 0.0786], ["Se", 0.8381, 0.8055, 0.014], ["Se", 0.8396, 0.8053, 0.1433], ["W", 0.3393, 0.4722, 0.0795], ["Se", 0.0048, 0.1397, 0.0141], ["Se", 0.0054, 0.1388, 0.1434], ["W", 0.5064, 0.8062, 0.0791], ["Se", 0.1732, 0.4722, 0.0148], ["Se", 0.1727, 0.4721, 0.1446], ["W", 0.506, 0.3062, 0.0791], ["Se", 0.1717, 0.9723, 0.013], ["Se", 0.173, 0.9716, 0.1425], ["W", 0.6719, 0.638, 0.0791], ["Se", 0.3395, 0.3064, 0.0143], ["Se", 0.3384, 0.3042, 0.1438], ["W", 0.8382, 0.9726, 0.0789], ["Se", 0.5058, 0.6387, 0.0144], ["Se", 0.5059, 0.6394, 0.1441], ["W", 0.6725, 0.1389, 0.0793], ["Se", 0.3394, 0.8039, 0.0138], ["Se", 0.3399, 0.8072, 0.1438], ["W", 0.838, 0.4724, 0.0803], ["Se", 0.5068, 0.1401, 0.0137], ["Se", 0.5028, 0.1365, 0.1426], ["W", 0.0063, 0.8062, 0.0784], ["Se", 0.6729, 0.4727, 0.0145], ["Se", 0.6713, 0.4716, 0.1448], ["W", 0.0057, 0.3063, 0.0795], ["Se", 0.6723, 0.9727, 0.0141], ["Se", 0.6725, 0.9727, 0.1443], ["O", 0.2993, 0.4558, 0.472], ["Al", 0.034, 0.2284, 0.7536], ["O", 0.7238, 0.9673, 0.8431], ["O", 0.2845, 0.6381, 0.531], ["O", 0.155, 0.5805, 0.3165], ["Al", 0.0146, 0.6105, 0.3037], ["O", 0.9321, 0.6091, 0.7037], ["Al", 0.6215, 0.4932, 0.592], ["Al", 0.4571, 0.2448, 0.6444], ["O", 0.3479, 0.5257, 0.703], ["O", 0.8312, 0.0889, 0.4954], ["O", 0.975, 0.5833, 0.528], ["O", 0.1861, 0.2094, 0.4258], ["O", 0.0639, 0.4811, 0.6113], ["O", 0.8211, 0.1915, 0.9077], ["O", 0.6862, 0.7346, 0.3284], ["O", 0.1813, 0.4229, 0.7914], ["O", 0.8058, 0.2914, 0.3323], ["Al", 0.9307, 0.4149, 0.5519], ["Al", 0.958, 0.7501, 0.8371], ["Al", 0.6214, 0.3268, 0.5141], ["O", 0.1668, 0.8488, 0.578], ["Al", 0.1876, 0.5171, 0.4846], ["Al", 0.8812, 0.7153, 0.6763], ["O", 0.9936, 0.6846, 0.8938], ["O", 0.8812, 0.9035, 0.2675], ["O", 0.5348, 0.3016, 0.5764], ["Al", 0.7768, 0.1361, 0.8435], ["Al", 0.2936, 0.3894, 0.409], ["O", 0.1895, 0.8539, 0.3825], ["Al", 0.9087, 0.017, 0.5922], ["O", 0.5179, 0.2805, 0.4586], ["Al", 0.7189, 0.1186, 0.3473], ["O", 0.395, 0.6604, 0.2753], ["Al", 0.4262, 0.3683, 0.3063], ["O", 0.8247, 0.3217, 0.6074], ["Al", 0.0688, 0.4857, 0.383], ["O", 0.1709, 0.6236, 0.7275], ["Al", 0.0261, 0.6117, 0.7565], ["O", 0.5537, 0.607, 0.5778], ["Al", 0.6492, 0.7325, 0.7286], ["O", 0.9235, 0.0541, 0.7384], ["Al", 0.691, 0.7556, 0.611], ["O", 0.0463, 0.3831, 0.5155], ["O", 0.5564, 0.505, 0.2709], ["O", 0.9257, 0.8839, 0.8254], ["O", 0.7654, 0.4758, 0.439], ["O", 0.2754, 0.3693, 0.2926], ["Ca", 0.523, 0.1172, 0.7437], ["O", 0.8263, 0.7797, 0.7288], ["Ca", 0.117, 0.6969, 0.6473], ["Ca", 0.3203, 0.1277, 0.4092], ["Al", 0.0703, 0.8776, 0.3498], ["O", 0.6877, 0.6911, 0.8749], ["O", 0.051, 0.0214, 0.5653], ["O", 0.1344, 0.988, 0.7466], ["Al", 0.8411, 0.5883, 0.4901], ["Al", 0.2559, 0.0738, 0.2733], ["O", 0.1575, 0.3975, 0.3721], ["Ca", 0.7925, 0.6706, 0.2662], ["O", 0.4143, 0.8468, 0.4011], ["O", 0.5741, 0.6934, 0.6662], ["Al", 0.5027, 0.1223, 0.2718], ["O", 0.5605, 0.0429, 0.316], ["O", 0.9184, 0.3498, 0.42], ["O", 0.338, 0.033, 0.8204], ["Al", 0.9535, 0.3049, 0.6429], ["O", 0.9608, 0.5535, 0.367], ["Al", 0.6359, 0.3064, 0.8496], ["O", 0.4102, 0.225, 0.7195], ["O", 0.6611, 0.1872, 0.8187], ["O", 0.6695, 0.4, 0.3502], ["Ca", 0.4097, 0.7704, 0.7047], ["O", 0.7532, 0.3898, 0.8961], ["Al", 0.434, 0.5282, 0.6423], ["O", 0.6797, 0.0994, 0.4174], ["O", 0.5419, 0.886, 0.4982], ["O", 0.9399, 0.229, 0.811], ["Ca", 0.4012, 0.3974, 0.7613], ["O", 0.9762, 0.1886, 0.6046], ["O", 0.6404, 0.8825, 0.7333], ["Al", 0.6832, 0.1664, 0.6267], ["Ca", 0.3612, 0.8332, 0.3128], ["Al", 0.6567, 0.5665, 0.8289], ["O", 0.8286, 0.0546, 0.3416], ["O", 0.0264, 0.7679, 0.2968], ["O", 0.5993, 0.5742, 0.4305], ["Al", 0.9045, 0.5089, 0.8694], ["Al", 0.1322, 0.9661, 0.6082], ["O", 0.2378, 0.8444, 0.4858], ["Al", 0.6887, 0.9826, 0.5338], ["Al", 0.7789, 0.0038, 0.698], ["Ca", 0.0731, 0.1745, 0.3474], ["O", 0.1853, 0.237, 0.7356], ["O", 0.7646, 0.2977, 0.5107], ["Al", 0.5797, 0.6726, 0.382], ["O", 0.1802, 0.0488, 0.3339], ["Al", 0.0472, 0.3993, 0.8295], ["O", 0.782, 0.1497, 0.6777], ["Al", 0.0846, 0.769, 0.519], ["O", 0.7033, 0.5055, 0.5318], ["O", 0.1522, 0.1139, 0.236], ["Ca", 0.1546, 0.2664, 0.5395], ["Al", 0.7392, 0.3647, 0.289], ["Al", 0.5893, 0.4198, 0.411], ["O", 0.8695, 0.5165, 0.2654], ["O", 0.9745, 0.4937, 0.8071], ["Al", 0.7661, 0.8514, 0.8539], ["O", 0.2656, 0.1149, 0.6396], ["Al", 0.9613, 0.9295, 0.7559], ["O", 0.7575, 0.8792, 0.5554], ["O", 0.552, 0.1669, 0.6586], ["O", 0.342, 0.9128, 0.7302], ["O", 0.5873, 0.6079, 0.7755], ["O", 0.3386, 0.9823, 0.2572], ["O", 0.6487, 0.8243, 0.4205], ["Al", 0.2315, 0.9184, 0.7731], ["Al", 0.2804, 0.5188, 0.3178], ["O", 0.0195, 0.4407, 0.8937], ["O", 0.417, 0.2163, 0.2884], ["O", 0.9396, 0.9012, 0.3765], ["O", 0.4224, 0.3548, 0.3768], ["O", 0.29, 0.4448, 0.601], ["O", 0.8231, 0.5897, 0.8241], ["Al", 0.8195, 0.8998, 0.331], ["O", 0.5504, 0.3865, 0.8295], ["Ca", 0.3793, 0.8645, 0.5558], ["O", 0.8092, 0.9194, 0.6462], ["Al", 0.2377, 0.5623, 0.5924], ["O", 0.4028, 0.574, 0.3708], ["Al", 0.19, 0.4816, 0.7264], ["Al", 0.2518, 0.7846, 0.4259], ["O", 0.5085, 0.4236, 0.6499], ["O", 0.3188, 0.7163, 0.6271], ["Al", 0.5698, 0.9205, 0.4311], ["O", 0.6226, 0.0291, 0.5849], ["O", 0.0845, 0.767, 0.7936], ["O", 0.1685, 0.6042, 0.4322], ["O", 0.0303, 0.8563, 0.6568], ["O", 0.0339, 0.3422, 0.7051], ["O", 0.6421, 0.2514, 0.2425], ["Al", 0.8164, 0.2178, 0.4626], ["O", 0.7665, 0.6489, 0.6247], ["Al", 0.8136, 0.4086, 0.3862], ["Ca", 0.5, 0.6406, 0.4955], ["O", 0.9429, 0.766, 0.4882], ["Ca", 0.8721, 0.9094, 0.4584], ["Al", 0.2373, 0.1337, 0.7076], ["H", 0.182, 0.2093, 0.2404], ["H", 0.3843, 0.6445, 0.2386], ["H", 0.9646, 0.9752, 0.2528], ["H", 0.5289, 0.5731, 0.2689], ["H", 0.7744, 0.2355, 0.9215], ["H", 0.3075, 0.0794, 0.8427], ["H", 0.9631, 0.3542, 0.9123], ["H", 0.0498, 0.7148, 0.9244]]}, "definitions": "The barrier for holes is the channel's valence edge less the insulator's, and that for electrons is the insulator's conduction edge less the channel's. By our own rule, the glass's valence edge passes over one filled level for every 20 anions, which in oxides usually puts it 0.2 to 0.7 eV under the highest, and with nitrogen can put it further. Its conduction edge passes over up to as many empty levels that are spread over fewer than ten atoms.", "run_times": ["r²SCAN and HSE06 on the channel in our DFT code, 2 runs (3 to 12 atoms): 24 to 45 s each on 16 vCPUs (AMD EPYC, Intel Xeon).", "melt, quench and vibrations of the glass with PET-MAD, 6 runs (120 atoms): 2,624 to 3,227 s each on 4 vCPUs (AMD EPYC).", "r²SCAN relaxation of the glass in our DFT code, 6 runs (120 atoms): 98 to 275 s each on 16 vCPUs (AMD EPYC).", "levels of the glass in our DFT code, once with HSE06 and twice with dielectric-dependent PBE0, 6 runs (120 atoms): 168 to 495 s each on 16 vCPUs (AMD EPYC, Intel Xeon).", "melt and quench of the film with PET-MAD, 16 runs (156 atoms): 1,001 to 3,223 s each on 4 vCPUs (AMD EPYC, Intel Xeon).", "relaxation of the sheet on the film with PET-MAD and D3, 16 runs (192 atoms): 408 to 915 s each on 4 vCPUs (AMD EPYC, Intel Xeon).", "r²SCAN+rVV10 relaxation of the stack in our DFT code, 16 runs (192 atoms): 63 to 142 s each on 16 vCPUs (AMD EPYC, Intel Xeon)."]}